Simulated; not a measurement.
{"formula": "BaMgBiF", "space_group": "P4/nmm", "property": "point defect", "of": {"defect": "C on Bi's site"}, "method": {"name": "DD-RSH-CAM supercell at one k-point, with the atoms held where r²SCAN+rVV10 left them after a search in PBEsol, and corrected for its size", "program": "VASP 6.6.1, with our DFT code for the band gap and the permittivities, and pydefect 0.10.1 for the correction", "known_error": "Four deep acceptors' levels were 0.4 to 1.2 eV deeper than measured."}, "notes": ["Charges from +1 to −1 were calculated, in a supercell of 48 atoms whose images lie 10.4 Å apart. There, at one mean-value k-point, away from Γ, VASP relaxed nine defect structures with PBEsol, and then, with r²SCAN+rVV10, the best at each charge that the defect held. A relaxation stops, often at its first step in the second functional, once it is predicted to gain under 4 meV more in the first or 8 meV in the second, and that gain is counted. One that runs out of steps may have up to 50 meV left. The size correction (after Kumagai and Oba) uses a static permittivity of 14.4 to 15.7 by axis.", "Only the nearest neighbours are listed, so longer bonds may be left out.", "In our tests on seven alkali halides, DD-RSH-CAM's gap was within 0.45 eV of the measured one in five, and 0.8 and 1.3 eV too wide in the two fluorides. So this gap may be too wide, and levels may lie nearer one edge or both than is given.", "The remaining notes are on the crystal's structure and ground state.", "Without spin–orbit coupling, the gap in r²SCAN+rVV10 of a compound of Pb, Bi or Po can be far wider than the real one, as it is in PbTe and Bi₂Te₃.", "With spin–orbit coupling a gap in r²SCAN+rVV10 is usually too narrow, so it needn't be nearer the real one than the gap without."], "structure": {"origin_choice": 2, "cell": {"a": 4.656, "c": 9.748}, "sites": [["Ba", "2c", 0.25, 0.25, 0.3655], ["Mg", "2a", 0.75, 0.25, 0], ["Bi", "2c", 0.25, 0.25, 0.8156], ["F", "2b", 0.75, 0.25, 0.5]], "relaxed_in": "r²SCAN+rVV10", "starting_structure": "a calculated one, made by putting other elements into a structure from the Materials Project or the Crystallography Open Database and relaxing it with the learned potential PET-OMat"}, "values": {"host_band_gap_eV": 1.71, "stable_charges": [0, -1], "transition_levels": [{"charges": "0/-1", "above_valence_band_eV": 0.98, "below_conduction_band_eV": 0.73}]}, "ground_state": {"method": "r²SCAN+rVV10", "program": "our DFT code", "energy_above_hull_meV_per_atom": 0, "magnetic_order": "none"}, "notes_on_the_results": {"notes": ["VASP then ran DD-RSH-CAM on two of the defect's structures and on the perfect cell, with the atoms held. Those are the states that were stable in r²SCAN or might become so, and the hybrid hasn't tested any other charge. The valence-band top is the perfect cell's highest level, moved by r²SCAN's step from its k-point to the true top, and the gap of 1.7 eV is DD-RSH-CAM's by our DFT code. These values leave out spin–orbit coupling, which narrows the ground state's gap by 0.56 eV. DD-RSH-CAM's share of exact exchange falls from 100% at short range to 14% at long range, which is the inverse of the crystal's electronic permittivity, and is half way between at 0.4 Å.", "As the Fermi level rises through the gap, the defect's charge goes from 0 to −1. (0/−1) lies 0.98 eV above the valence-band top and 0.73 eV below the conduction-band bottom. No positive state was found to be stable in the gap.", "Counting from the valence-band top, the study from r²SCAN+rVV10's energies, in HSE06's gap of 1.5 eV, has (0/−1) at 0.69 eV. That puts (0/−1) 0.81 eV below HSE06's conduction-band bottom.", "At a charge of −1, it has 4 Mg at 2.17 Å, where Bi had 4 Mg at 2.94 Å and 4 Ba at 3.74 Å (of which 4 Ba are now 4.21 to 4.23 Å away), and lies 0.9 Å off the site. At a charge of 0, with one unpaired electron and 67% of the atoms' spin on one C, it has 4 Mg at 2.20 Å, where Bi had 4 Mg at 2.94 Å and 4 Ba at 3.74 Å (of which 4 Ba are now 4.35 Å away), and lies 1.1 Å off the site."]}, "run_times": {"this_property": ["Our DFT code, r²SCAN DFPT permittivity and Born charges with their ground state (8 atoms, 100 k-points, 500-point k-mesh for the density and further k-points of its own for the field's response): 41 s on 16 vCPUs (AMD EPYC).", "Our DFT code, RPA@r²SCAN dielectric matrix at one q-point with its ground state (8 atoms, 4 k-points, 882 empty bands, 150 eV screening cutoff): 17 s on 16 vCPUs (AMD EPYC).", "Our DFT code, DD-RSH-CAM single point (8 atoms, 64 k-points): 37 s on 16 vCPUs (AMD EPYC).", "Our DFT code, r²SCAN single point, 2 runs (8 atoms): 9 s (75 k-points) and 16 s (192 k-points) on 4 vCPUs (AMD EPYC).", "Our DFT code, r²SCAN single point with band energies, 2 runs (8 atoms, 75 k-points): 7 s (bands at 3 k-points) and 25 s (bands at 58 k-points) on 4 vCPUs (AMD EPYC).", "Our DFT code, HSE06 single point (8 atoms, 64 k-points): 24 s on 16 vCPUs (AMD EPYC).", "Our DFT code, r²SCAN single point with band energies (8 atoms, 147 k-points, bands at 4 k-points): 11 s on 4 vCPUs (AMD EPYC).", "Our DFT code, r²SCAN DFPT Γ-point phonons, permittivity and Born charges with their ground state (8 atoms, 100 k-points, 500-point k-mesh for the density and further k-points of its own for the field's response): 59 s on 16 vCPUs (AMD EPYC).", "pydefect, finite-size charge corrections, 10 runs: 2 to 3 s each on 4 vCPUs, summing to 21 s.", "Its runs, timed or not, include those on the perfect crystal, and the semilocal search for the defect's structures."]}}